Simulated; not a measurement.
{"formula": "Sm3FeAlS7", "space_group": "P6_3", "property": "band gap and magnetic moments under pressure", "method": {"name": "r²SCAN, from cells of slightly less and more volume with the shape and atoms relaxed, at 0 K", "program": "our DFT code", "known_error": "In our tests of r²SCAN on nine mostly stiff crystals without moments, the gap's dE/d ln V was on average 1.0 eV from the measured one and its dE/dP 7 meV per GPa, though a soft crystal's error per GPa can be many times that, and those tests say nothing of a magnet's slopes; none of those tests used our PAW files with 4f in the core."}, "notes": ["With 4f held in the core, the band edges are those of the other electrons, and the real crystal may have a 4f level between them.", "The remaining notes are on the crystal's structure and ground state.", "Sm is calculated as trivalent, with its 4f electrons held in the core, so their moment and levels are left out. Its PAW file is pslibrary's, regenerated with an added f projector that was set by agreement with VASP.", "Sm's empty 4f level may really lie below the conduction band, and narrow the gap.", "r²SCAN can choose the wrong magnetic order, or give one to a crystal that really has none."], "caution": "Some of these results are doubtful; see the notes after them.", "values": {"gap_slope_with_pressure_meV_per_GPa": -14.8, "gap_slope_with_log_volume_eV": 0.97, "least_direct_gap_slope_with_log_volume_eV": 0.3, "log_moment_slope_with_log_volume": 0.15, "hydrostatic_bulk_modulus_GPa": 65.7}, "structure": {"cell": {"a": 9.79, "c": 6.169}, "sites": [["Sm", "6c", 0.1528, 0.377, 0], ["Fe", "2a", 0, 0, 0.3202], ["Al", "2b", "1/3", "2/3", 0.4231], ["S", "2b", "1/3", "2/3", 0.784], ["S", "6c", 0.0935, 0.5714, 0.2738], ["S", "6c", 0.0985, 0.2347, 0.5797]], "relaxed_in": "r²SCAN", "starting_structure": "a calculated one from the Materials Project"}, "ground_state": {"method": "r²SCAN", "program": "our DFT code", "energy_above_hull_meV_per_atom": 3, "band_gap_eV": 0.73, "magnetic_order_without_4f_moments": "antiferromagnetic"}, "notes_on_the_results": {"notes": ["With 2% less and more volume (steps of 0.02 in ln V), and the shape and atoms relaxed, in the same magnetic order, the pressure changes by +1.37 and −1.26 GPa, which is a bulk modulus of 65.7 GPa. Each 1% of volume changes a by 0.32% and c by 0.36%.", "The r²SCAN gap changes by −20 meV when squeezed and by +19 meV when stretched, so dE/d ln V is 0.97 eV and dE/dP is −14.8 meV per GPa.", "The least direct gap changes by −6 meV when squeezed and by +5 meV when stretched, so its dE/d ln V is 0.30 eV and its dE/dP is −4.5 meV per GPa.", "The integral of the spin density's size, which is 0.32 μB per atom, changes by −0.32% when squeezed and by +0.30% when stretched, so d ln m/d ln V is 0.15.", "A slope of under 1 eV in the volume is within the method's error, so even its sign is unsure.", "The remaining notes are on the crystal's structure and ground state.", "A distortion to a lower symmetry strains the crystal by up to 0.5% and shifts atoms by up to 0.04 Å, which is averaged out in the structure that is given.", "Without a U, the gap in r²SCAN of a compound with moments on an open d shell can be several times too narrow."]}, "run_times": {"this_property": ["Our DFT code, r²SCAN relaxation in a fixed cell, 9 runs (24 atoms, 80 k-points, spin-polarised): from 1.7 min (1 step) to 5.7 min (5 steps) on 16 vCPUs (AMD EPYC), summing to 30 min.", "Our DFT code, r²SCAN single point with band energies, 3 runs (24 atoms, 80 k-points, bands at 101 k-points, spin-polarised): 1.8 to 2.1 min each on 16 vCPUs (AMD EPYC), summing to 5.8 min.", "Together these used 9.6 vCPU-hours."]}}